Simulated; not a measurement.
{"formula": "Pt3Zn", "space_group": "C2/m", "property": "orbital make-up of the electronic states", "method": {"name": "r²SCAN, with Löwdin's projections of the states", "program": "our DFT code", "known_error": "In our tests on 61 crystals, our DFT code and VASP agreed within 0.05 eV on a centre and 1 point on a share nine times in ten, but another choice of orbitals often changes a share by 10 to 60% of itself, and typically moves a centre by 0.1 eV, or by 0.3 for an early metal's d and 0.7 for a metal's p."}, "notes": ["Our DFT code projects the states on free atoms' orbitals, made orthogonal by Löwdin's method, and our own script averages over energy, so counts and shares are approximate.", "A shell's centre is the mean energy of the middle 80% of its filled states, over all its element's atoms, and its marks are the means around their 10% and 90% points. Its count includes its share of the bonds, so a formally empty shell has one too.", "In our tests against measurement (in arXiv:1505.05245 and arXiv:2007.11150), r²SCAN put the d states of Zn and Cd 1.6 to 3.2 eV too high.", "Energies are from the Fermi level, and states are counted down to −12 eV, or −17 for Zn 3d. A shell may have gaps between its marks, so its centre is a mean and needn't be a level. Weight in a distant band can pull a mark far out, and the centre too.", "Densities of states are of both spins, and are converged to about 5%, except beside narrow peaks and in dips. Those at the Fermi level are averaged over about 0.1 eV, so beside a steep edge they take in its tail.", "The rest of the states lies in shells that aren't named, such as most elements' outer s, or in no orbital, as between the atoms. Most metals' empty p shells aren't projected on, so their neighbours' counts and shares take in part of that weight.", "These states are calculated without spin–orbit coupling, which would split Pt 5d."], "values": {"filled_shells": {"Pt 5d": {"electrons_per_atom": 9.1, "centre_eV": -3.36, "lower_mark_eV": -6.1, "upper_mark_eV": -0.9}, "Zn 3d": {"electrons_per_atom": 10.0, "centre_eV": -7.36, "lower_mark_eV": -7.8, "upper_mark_eV": -6.2}}, "states_at_the_fermi_level_per_eV_per_atom": 0.81, "mean_states_per_eV_per_atom_in_ranges_from_the_fermi_level": {"−1.5 to 0 eV": 0.93, "−0.3 to 0 eV": 0.87, "0 to 0.3 eV": 0.65, "0 to 1.5 eV": 0.4}, "shares_at_the_fermi_level_percent": {"Pt 5d": 88, "the rest": 12}, "states_at_the_fermi_level_per_eV_per_atom_of_its_element": {"Pt 5d": 0.95, "Zn 3d": 0.009}}, "structure": {"cell": {"a": 9.184, "b": 2.782, "c": 4.75, "beta": 102.08}, "sites": [["Pt", "2a", 0, 0, 0], ["Pt", "4i", 0.2425, 0, 0.7456], ["Zn", "2d", 0, 0.5, 0.5]], "relaxed_in": "r²SCAN", "starting_structure": "a calculated one from the Alexandria database"}, "ground_state": {"method": "r²SCAN", "program": "our DFT code", "energy_above_hull_meV_per_atom": 43, "magnetic_order": "none"}, "notes_on_the_results": {"notes": ["Within 1.5 eV of the Fermi level the density of states, per eV and atom and averaged over about 0.1 eV, is highest (1.42) at the lower end of that range. Within 1.5 eV of the Fermi level it is lowest (0.28) at the upper end of that range.", "The remaining notes are on the crystal's structure and ground state.", "The crystal lies 43 meV per atom above another structure of this formula, a measured one (COD 1522607) in space group Pm-3m."]}, "run_times": {"this_property": ["Our DFT code, r²SCAN single point with density of states (4 atoms, 1,352 k-points, 8,750-point k-mesh for the density of states): 29 s on 16 vCPUs (Intel Xeon)."]}}